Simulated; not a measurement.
{"formula": "PbPa2MoO8", "space_group": "Cmmm", "property": "refractive index and optical absorption", "method": {"name": "r²SCAN by independent particles, moved to HSE06's gap, without excitons, local fields, phonons or spin–orbit coupling", "program": "dft", "known_error": "We have no test on magnets, and in our tests on 54 other crystals with direct gaps over 1.2 eV, it missed the refractive index measured below the gap by 3% on average."}, "notes": ["Spin–orbit coupling, which is left out, may change the gap and this spectrum.", "The onsets share the error of HSE06's gap. In our one test on a magnet of a 4d or 5d metal HSE06's gap was about 2 eV wider than the measured one, and in 44 magnetic insulators of 3d metals it missed by 0.7 eV on average.", "The remaining notes are on the crystal's structure and ground state.", "Few compounds of Pa have been made, so a missing competing phase is likelier than usual.", "r²SCAN can choose the wrong magnetic order, or give one to a crystal that really has none."], "caution": "Some of these results are doubtful; see the notes after them.", "structure": {"cell": {"a": 7.009, "b": 7.196, "c": 7.122}, "sites": [["Pb", "2a", 0, 0, 0], ["Pa", "4l", 0, 0.5, 0.2561], ["Mo", "2d", 0, 0, 0.5], ["O", "4i", 0, 0.3292, 0], ["O", "4j", 0, 0.3032, 0.5], ["O", "8o", 0.1961, 0, 0.2949]], "relaxed_in": "r²SCAN", "starting_structure": "a calculated one from the Alexandria database"}, "values": {"refractive_index_at_long_wavelengths": 2.33, "electronic_permittivity": 5.41, "refractive_index_at_589_nm": 2.53, "refractive_index_at_589_nm_by_polarisation": {"along a": 2.5, "along b": 2.25, "along c": 2.8}, "birefringence_at_long_wavelengths": 0.38, "birefringence_at_589_nm": 0.551, "abbe_number": null, "onset_of_direct_absorption_at_1_per_μm_eV": 2.14, "onset_above_band_gap_eV": 0.11, "onset_of_direct_absorption_at_10_per_μm_eV": 3.04, "direct_absorption_at_589_nm_per_μm": 0.51, "efficiency_of_an_ideal_solar_cell_0.5_μm_thick_by_direct_absorption_percent": 9.8}, "ground_state": {"method": "r²SCAN", "program": "dft", "energy_above_hull_meV_per_atom": 168, "magnetic_order": "antiferromagnetic"}, "notes_on_the_results": {"notes": ["Every transition is moved up by 1.31 eV, which makes the least direct gap 2.05 eV, as in HSE06. That is also its band gap, to within 0.02 eV.", "The transition across r²SCAN's least direct gap is forbidden or nearly so: its Kane energy 2|p|²/m is under 0.01 eV. The first transition at that point whose mean Kane energy is 1 eV or more lies 3.00 eV higher.", "Some polarisation reaches 1 per μm at 2.12 eV, but from 2.32 to 2.78 eV none does, and only at 2.90 eV do they all. By axis, it is first reached at 2.90 eV along a, 2.12 eV along b and 2.14 eV along c. In between, the strongest absorption falls back to 0.00 per μm, at 2.48 eV.", "Up to 9 eV, the mean ε₂, smoothed by 0.1 eV, has peaks of 0.22 at 2.2 eV, 5.3 at 3.2 eV, 2.5 at 4.5 eV and 5.8 at 6.6 eV.", "Light of 589 nm lies above the direct gap, so the index there is the real part of a complex one, which we haven't tested and which can change fast with the wavelength. The mean index rises by 0.1577 from 656 to 486 nm, for an Abbe number of 9.7, which doesn't count, since the crystal absorbs at or near those wavelengths.", "Sunlight (AM1.5G) offers 13.9 mA/cm² above the band gap of 2.03 eV, of which a film 500 nm thick on a mirror, with no reflection at its front, absorbs 6.2. With only the radiative loss of a perfect absorber with that gap, a film's efficiency would be 9.8%. That is as uncertain as the absorption near the edge.", "The shift exceeds the gap that it corrects, so the strength of the absorption near the edge is uncertain. Where that absorption is strong, the index is uncertain too, even at long wavelengths. In a magnet one shift for all transitions is crude, and those within an ion's own shell, which colour many such crystals, are missing. With Pb and Pa, spin–orbit coupling could lower the edge by anything from almost nothing to about 1.2 eV, and no value from this spectrum is corrected for that. If p, d or f levels of Pb and Pa form a band edge, spin–orbit coupling mixes them, which can brighten a weak or forbidden transition, though not one that parity forbids, and can shrink the spread between polarisations. r²SCAN misplaces the f levels of Pa, so the transitions from or to them are unreliable.", "A weaker band lies below the main absorption, and the onset at 1 per μm may be either's.", "The remaining notes are on the crystal's structure and ground state.", "Without a U, the gap in r²SCAN of a compound with moments on an open d shell can be several times too narrow."]}, "run_times": {"this_property": ["HSE06 single point with band energies (24 atoms, 3×3×3 k-mesh, bands at 7 k-points, spin-polarised): 5.5 min on 16 vCPUs (Intel Xeon).", "r²SCAN single point with independent-particle optics, 2 runs (24 atoms, 128 k-points, spin-polarised): 20 s (1 k-point for the optics, 90 empty bands) and 21 min (134 empty bands, k·p interpolation between the k-points) on 16 vCPUs.", "Together these used 7.1 vCPU-hours."]}}